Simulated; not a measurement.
{"formula": "CoRuS2", "space_group": "P-4m2", "property": "Bader charges", "method": {"name": "r²SCAN+rVV10, with Bader's analysis of the density", "program": "our DFT code", "known_error": "In our tests on over 100 crystals, our DFT code's and VASP's mean charges of an element differed by 0.01 e in the median, and by about 0.3 e at most, in perchlorates, where our DFT code's match a calculation with all the electrons."}, "notes": ["A Bader charge is not an oxidation state: in a salt it's usually smaller, and in an alloy it also counts how the atoms share the space.", "Our own script averages the atoms' charges, and gives any maximum of the density on a bond between two like atoms of a non-metal or metalloid to those atoms.", "Electrons between the atoms, as in an electride, count as an atom's unless the density has a maximum there.", "The remaining notes are on the crystal's structure and ground state.", "r²SCAN puts the magnetic metals Cr, Fe and Co too low in energy beside many of their compounds, so this crystal's energy above the hull may be too high."], "values": {"mean_charges_e": {"Co": 0.47, "Ru": 0.46, "S": -0.46}, "mean_basin_volumes_Å3": {"Co": 11.1, "Ru": 15.4, "S": 20.4}}, "structure": {"cell": {"a": 3.681, "c": 4.961}, "sites": [["Co", "1a", 0, 0, 0], ["Ru", "1b", 0.5, 0.5, 0], ["S", "2g", 0, 0.5, 0.2556]], "relaxed_in": "r²SCAN+rVV10", "starting_structure": "a calculated one from the Alexandria database"}, "ground_state": {"method": "r²SCAN+rVV10", "program": "our DFT code", "energy_above_hull_meV_per_atom": 189, "magnetic_order": "none"}, "run_times": {"this_property": ["Our DFT code, r²SCAN+rVV10 single point with Bader charges (4 atoms, 3,042 k-points): 24 s on 4 vCPUs (AMD EPYC)."]}}